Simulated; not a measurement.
{"formula": "AgGaSnS4", "space_group": "I-4", "property": "relaxed structure and formation energy", "method": {"name": "r²SCAN+rVV10", "program": "dft", "known_error": "On compounds with a large volume per atom in our tests, it missed measured formation enthalpies by 0.06 eV per atom and volumes by 1.7% on average. Its competing phases and elements may have used one too. Put on one zero, their energies agreed within 0.13 meV per atom in nine of ten, but about one magnetic run in fifty ended in another state."}, "notes": ["A learned potential took the relaxation's first steps, and DFT finished it. No distortion of lower symmetry was looked for, except any that an order of spins or orbitals brings, so the crystal may be unstable against one.", "The values with spin–orbit coupling rest on a further run, with no atom moved. All the others leave it out.", "The hull is built from a list of measured and predicted phases of these elements, in the same method. Most of those were relaxed by a learned potential and then loosely by DFT, which in a few left the potential's cell as it was.", "In our tests the cohesive energies of 22 transition metals missed by 0.4 eV per atom on average, and a compound carries its elements' errors in proportion.", "Our list of phases has no other structure of this formula, so none was compared.", "r²SCAN+rVV10 puts Cu's and Ag's filled d levels too high, so such a compound's gap is typically 0.6 to 1.1 eV too narrow, and can close."], "values": {"formation_energy_eV_per_atom": -0.542, "energy_above_hull_meV_per_atom": 37, "cohesive_energy_eV_per_atom": 3.68, "band_gap_eV": 1.92, "gap_is_direct": true, "least_direct_gap_eV": 1.92, "density_g_per_cm3": 4.26, "volume_Å3_per_atom": 23.62, "magnetic_order": "none", "formation_energy_with_spin_orbit_eV_per_atom": -0.539, "band_gap_with_spin_orbit_eV": 1.9, "least_direct_gap_with_spin_orbit_eV": 1.9, "dimensions_of_bonding": 3, "is_polar": false, "nearest_neighbours_Å": {"Ga–S": 2.28, "Sn–S": 2.41, "Ag–S": 2.53}, "neighbours": {"Ag": "4 S at 2.53 Å [AgS₄ tetrahedron]", "Ga": "4 S at 2.28 Å [GaS₄ tetrahedron, angles 104 to 122°]", "Sn": "4 S at 2.41 Å [SnS₄ tetrahedron]", "S": "1 Ga at 2.28 Å, 1 Sn at 2.41 Å and 1 Ag at 2.53 Å"}, "shortest_distances_of_other_pairs_Å": {"Ag–Ga": 3.82, "Ga–Sn": 3.82}, "lowest_mixture_of_other_formulas": [{"formula": "AgGaS2", "space_group": "I-42d", "share_of_atoms": 0.571, "formation_energy_eV_per_atom": -0.622, "structure_is_from": "the Materials Project"}, {"formula": "SnS2", "space_group": "P-3m1", "share_of_atoms": 0.429, "formation_energy_eV_per_atom": -0.521, "structure_is_from": "the Materials Project"}], "energy_above_that_mixture_meV_per_atom": 37}, "structure": {"cell": {"a": 5.702, "c": 10.171}, "sites": [["Ag", "2a", 0, 0, 0], ["Ga", "2c", 0, 0.5, 0.25], ["Sn", "2b", 0, 0, 0.5], ["S", "8g", 0.2381, 0.2434, 0.3591]], "relaxed_in": "r²SCAN+rVV10", "before_relaxation": {"source": "a calculated one, made by putting other elements into a structure from the Materials Project or the Crystallography Open Database and relaxing it with the learned potential PET-OMat", "space_group": "I-4", "cell": {"a": 5.828, "c": 10.319}, "sites": [["Ag", "2a", 0, 0, 0], ["Ga", "2c", 0, 0.5, 0.25], ["Sn", "2b", 0, 0, 0.5], ["S", "8g", 0.2332, 0.2478, 0.3617]]}}, "notes_on_the_results": {"notes": ["Through its 4 S, Ag shares corners with 4 Ga and 4 Sn. Through its 4 S, Ga shares corners with 4 Ag and 4 Sn. Through its 4 S, Sn shares corners with 4 Ag and 4 Ga.", "The formation energy is relative to fcc Ag, α-Ga, grey Sn and orthorhombic S₈.", "No moments survive from a start with parallel spins.", "The band gap is direct, at Γ."]}, "run_times": {"relaxation_and_ground_state": ["The learned potential PET-MAD, first guess at the structure, which DFT may not use (7 atoms): 9 s on 4 vCPUs (Intel Xeon).", "r²SCAN+rVV10 single point, 3 runs (7 atoms): from 6 s (32 k-points) to 11 s (245 k-points) on 4 vCPUs (AMD EPYC), summing to 25 s.", "r²SCAN+rVV10 relaxation (7 atoms, 4×4×4 k-mesh, 7 steps): 10 s on 4 vCPUs (AMD EPYC).", "r²SCAN+rVV10 single point with band energies, 3 runs (7 atoms, 4×4×4 k-mesh): from 8 s (bands at 18 k-points) to 18 s (bands at 62 k-points) on 4 vCPUs (AMD EPYC), summing to 34 s.", "r²SCAN+rVV10+SOC single point with band energies (7 atoms, 32 k-points, bands at 9 k-points): 12 s on 4 vCPUs (AMD EPYC).", "Together these used 6.0 vCPU-minutes."]}}